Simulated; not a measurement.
{"formula": "InTaO4", "space_group": "Pnc2", "property": "surface energy and band edges", "of": {"face": "(1 1 1)", "terminations": ["O, with O at 0.53 Å and O at 0.92 Å beneath it as cut", "O, with O at 1.17 Å, O at 1.26 Å and Ta2O at 1.81 Å beneath it as cut"]}, "method": {"name": "r²SCAN on a slab", "program": "dft"}, "notes": ["The cut isn't flat, but goes round some atoms.", "The cut breaks 12.5 In–O (2.11 to 2.20 Å) and 4.2 Ta–O (2.20 Å) bonds per nm², for the two new faces together.", "The slab's two sides differ, so its energy and stress are their means, and any pair of numbers is in the order of the terminations.", "The slab is bare and stoichiometric. A learned potential (PET-OMat) chose its cut.", "The values leave out spin–orbit coupling.", "The remaining notes are on the crystal's structure and ground state.", "In a wide-gap oxide of Ti, V, Nb, Ta, Mo or W, the gap in r²SCAN is typically 0 to 15% below the measured edge of absorption, by our tests."], "caution": "Some of these results are doubtful; see the notes after them.", "values": {"mean_surface_energy_J_per_m2": null, "ionisation_energy_eV": null, "electron_affinity_eV": null}, "structure": {"cell": {"a": 5.237, "b": 4.804, "c": 5.774}, "sites": [["In", "2a", 0, 0, 0], ["Ta", "2b", 0.5, 0, 0.3624], ["O", "4c", 0.1922, 0.2095, 0.2879], ["O", "4c", 0.3483, 0.7409, 0.5689]], "relaxed_in": "r²SCAN", "starting_structure": "a calculated one from the Alexandria database", "slab": {"atoms": 72, "thickness_A": 18.1, "surface_cell": {"a": 7.11, "b": 7.51, "gamma": 64.4}}}, "ground_state": {"method": "r²SCAN", "program": "dft", "energy_above_hull_meV_per_atom": 30, "magnetic_order": "none"}, "notes_on_the_results": {"notes": ["As cut, the slab has an electric field inside, from a polar cut or from charge that passes between its sides, and it wasn't relaxed. Another termination of this face needn't have one. Such a field tilts a slab's levels, and makes its energy depend on its thickness. So its figures are unreliable, and none is given as a value.", "The remaining notes are on the crystal's structure and ground state.", "The crystal lies 30 meV per atom above another structure of this formula, a measured one (COD 4329321) in space group P2/c."], "on_the_method": {"known_error": "None applies, since it gives no value."}}, "run_times": {"this_property": ["The learned potential PET-OMat, first guess at the structure, which DFT may not use (12 atoms): 8 s on 4 vCPUs (AMD EPYC).", "The learned potential PET-OMat, screening and relaxations of candidate slabs, 5 runs (at most 128 atoms): from 84 s (1 face) to 6.3 min (13 faces) on 16 vCPUs, summing to 15 min.", "r²SCAN single point, 8 runs: from 16 s (36 atoms, 16 k-points, cell with vacuum) to 4.4 min (96 atoms, 48 k-points, cell with vacuum) on 16 vCPUs (AMD EPYC), summing to 8.8 min.", "r²SCAN single point, 6 runs: from 9 s (12 atoms, 100 k-points) to 27 s (36 atoms, 9 k-points, cell with vacuum) on 4 vCPUs (AMD EPYC), summing to 88 s.", "r²SCAN relaxation in a fixed cell, 2 runs (12 k-points, cell with vacuum): 28 s (60 atoms, 5 steps) and 32 s (36 atoms, 8 steps) on 16 vCPUs (AMD EPYC).", "r²SCAN single point with band energies (60 atoms, 16 k-points, bands at 38 k-points, cell with vacuum): 84 s on 16 vCPUs (Intel Xeon).", "r²SCAN single point with band energies, 2 runs (12 atoms, bands at 1 k-point): 7 s (36 k-points) and 7 s (54 k-points) on 4 vCPUs (AMD EPYC).", "HSE06 single point with band energies (12 atoms, 36 k-points, bands at 2 k-points): 18 s on 16 vCPUs (AMD EPYC).", "HSE06 single point (36 atoms, 9 k-points, cell with vacuum): 54 s on 16 vCPUs (AMD EPYC).", "Together these used 7.5 vCPU-hours.", "These runs were for 5 cuts of its faces together."]}}